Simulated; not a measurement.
{"material": "ZrSSe (Se–Zr–S from the bottom) on SnSe₂, parallel", "series": ["One layer on SnSe₂, parallel, on a common lattice: the upper layer changes", "ZrSSe (Se–Zr–S from the bottom) on one layer, parallel, on a common lattice: the lower layer changes"], "method": "Plane-wave PAW DFT in VASP, with static nuclei and a dipole correction, for a free-standing stack. It's relaxed in r²SCAN+rVV10 at 380 eV and 12×12 k-points, and again in each of rev-vdW-DF2, optB86b-vdW and LDA, on that method's own lattice. The layers are strained to one lattice, at which their tensions cancel, so there is no moiré. HSE06-D3(BJ) gives single points on the r²SCAN+rVV10 structures, at 350 eV and 9×9 k-points. Levels are generalised Kohn–Sham ones, on the mesh and the lines of symmetry, or for HSE06 on its mesh and at the main method's edges and valleys. Spin–orbit coupling is left out unless it's named, and starts with spin were tried in r²SCAN+rVV10. Each layer's type of structure is assumed, and it may never have been made in that form. The whole upper layer is shifted along the cell's long diagonal, and at each shift only its mean place in the plane is held. Each stacking keeps its symmetry, which in the hollows is threefold. Barriers and stresses are read from a Fourier series through those energies and slopes. Real bilayers switch by moving their walls, so the barrier gives no coercive field. The FFT grids are set by hand, so that compared runs share them, and VASP warns wherever one is under its accurate size.", "definitions": "In the eclipsed stacking the facing anions lie over each other, and the hollow ones are a third and two thirds of the cell's long diagonal from it. A stacking's letters are its planes' sites from the bottom, with capitals for the anions and a space between layers. Two layers are parallel if the sites run the same way from the first plane of each to its second. The binding energy is against the layers alone on the same lattice, per area of one interface, and a spacing is between the facing planes of atoms. The potential's step is the electrostatic potential in the vacuum above less that below, and so is positive where the dipole points up. An electron's vacuum level is that much higher below than above. The polarisation is the dipole per area, which is ε₀ times the step. The moved electrons are those that cross the middle of a gap as the layers are put together.", "known_errors": ["Against measurements, r²SCAN+rVV10's mean absolute error, as a share of their mean, is 16% for the steps of BN's and four dichalcogenides' parallel stacks of 2 to 6 layers (chiefly Wang et al., arXiv:2108.07659, and Cao et al., arXiv:2407.20303; 14 values, mostly too low; 18% in changes between like cases, with 13 of 16 the right way; mark met); 2.8% for a BN bilayer's steps up to 1.7 GPa (arXiv:2609.30491; 5 values, mostly too high; 13% in changes between like cases, with 10 of 10 the right way; mark met); 6% for the splittings at K between the layers of WSe₂ (2 values; 36% in changes between like cases, with 1 of 1 the right way; mark met); 7% for bilayers' shear modes (10 values, mostly too low; 29% in changes between like cases, with 4 of 4 the right way; mark met); 6% for their breathing modes (7 values, mostly too low; 48% in changes between like cases, with 5 of 5 the right way; mark met); 51% for a shear wall's width in WS₂ (Weston et al., arXiv:1911.12664, who don't define it; 1 value, too high; mark missed); 0.3% for hexagonal layers' lattice constants, against their bulk crystals' (11 values, mostly too high; 2.2% in changes between like cases, with 53 of 53 the right way; mark met); 1.6% for the distances between layers' middles, against their bulk crystals' (13 values, mostly too high; 3.4% in changes between like cases, with 67 of 67 the right way; mark met). The marks are our own, and were set beforehand.", "Barriers and binding energies weren't checked against measurements. In an early sample of these bilayers, the bridge's energy differs from the RPA's by 6% (40 cases, and 30% at worst) in r²SCAN+rVV10, and by 77% (40 cases, mostly above, and 124% at worst) in HSE06-D3(BJ). Neither the RPA nor HSE06-D3(BJ) has its own spacings, on which that energy depends steeply.", "The LDA has no long-range dispersion. Its binding energies in an early sample of bilayers differ from r²SCAN+rVV10's by 34% (144 cases, mostly below, and 50% at worst).", "In an early sample, Quantum ESPRESSO differs from VASP by 7% (47 cases, mostly below, and at worst −9.9 against +1.9 mV) in the step, and 11% (56 cases, mostly below, and 18% at worst) in the bridge's energy. Each such percentage is the sum of the differences' sizes over the sum of the values'. A later case can differ by more than the sample's worst.", "A Janus layer's own step differs between the codes through Quantum ESPRESSO's potentials, which were made for PBE. In one MoSSe layer its step is 11% under VASP's with PseudoDojo's and 5% over with SG15's, while harder potentials move VASP's by under 2%.", "Band edges and gaps weren't checked against measurements. These methods' gaps, HSE06's included, are usually under a free layer's quasiparticle gap."], "layers_from_the_bottom": [{"layer": "SnSe₂", "structure": "octahedral (T)", "r²SCAN+rVV10": {"own_lattice_constant_A": 3.816, "strain_percent": -1.11, "size_of_its_own_step_V": 0.0}}, {"layer": "ZrSSe (Se–Zr–S from the bottom)", "structure": "octahedral (T)", "r²SCAN+rVV10": {"own_lattice_constant_A": 3.733, "strain_percent": 1.07, "size_of_its_own_step_V": 0.092}}], "symmetry": "The two hollow stackings aren't related by symmetry, so they can differ in energy, and their dipoles needn't be opposite.", "lattice_constant_A": {"r²SCAN+rVV10": 3.773, "rev-vdW-DF2": 3.772, "optB86b-vdW": 3.766, "LDA": 3.713}, "binding_energy_in_the_lower_hollow_meV_per_A2": {"r²SCAN+rVV10": 16.96, "LDA": 14.01}, "stackings": {"first hollow": {"sites": "AbC AbC", "spacing_A": {"r²SCAN+rVV10": 3.107, "rev-vdW-DF2": 2.974, "optB86b-vdW": 2.982, "LDA": 2.804}, "potential's_step_mV": {"r²SCAN+rVV10": 72.4, "rev-vdW-DF2": 74.6, "optB86b-vdW": 60.4, "LDA": 85.1, "HSE06-D3(BJ)": 77.7}, "upward_force_left_on_the_upper_layer_eV_per_A_per_cell": {"HSE06-D3(BJ)": -0.123}, "electrons_moved_up_1e12_per_cm2": {"r²SCAN+rVV10": [-0.07]}, "shear_mode_of_rigid_layers_per_cm": {"r²SCAN+rVV10": 16.5, "optB86b-vdW": 17.5, "LDA": 19.5}, "breathing_mode_of_rigid_layers_per_cm": {"r²SCAN+rVV10": 30.4, "rev-vdW-DF2": 32.1, "optB86b-vdW": 31.8, "LDA": 35.9}, "gap_eV": {"r²SCAN+rVV10": 0.97, "rev-vdW-DF2": 0.543, "rev-vdW-DF2 with spin–orbit coupling": 0.456, "optB86b-vdW": 0.548, "LDA": 0.445, "HSE06": 1.337}, "valence_and_conduction_edges_against_the_vacuum_above_eV": {"r²SCAN+rVV10": [-6.16, -5.19], "rev-vdW-DF2": [-5.922, -5.378], "rev-vdW-DF2 with spin–orbit coupling": [-5.83, -5.374], "optB86b-vdW": [-5.888, -5.34], "LDA": [-5.872, -5.428], "HSE06": [-6.355, -5.018]}, "their_places": {"r²SCAN+rVV10": ["0.24 of the way from Γ to M, with 99% and 1% on the layers from the bottom", "M, with 43% and 57% on the layers from the bottom"], "rev-vdW-DF2 with spin–orbit coupling": ["Γ, with 91% and 9% on the layers from the bottom", "M, with 38% and 62% on the layers from the bottom"], "HSE06": ["0.22 of the way from Γ to M, with 99% and 1% on the layers from the bottom", "M, with 47% and 53% on the layers from the bottom"]}}, "second hollow": {"sites": "AbC BcA", "energy_over_the_first_hollow_meV_per_cell": {"r²SCAN+rVV10": 14.31, "LDA": 28.38, "HSE06-D3(BJ)": 25.65}, "spacing_A": {"r²SCAN+rVV10": 3.197, "rev-vdW-DF2": 3.084, "optB86b-vdW": 3.09, "LDA": 2.931}, "potential's_step_mV": {"r²SCAN+rVV10": 127.9, "rev-vdW-DF2": 129.3, "optB86b-vdW": 116.5, "LDA": 157.7, "HSE06-D3(BJ)": 127.4}, "upward_force_left_on_the_upper_layer_eV_per_A_per_cell": {"HSE06-D3(BJ)": -0.112}, "electrons_moved_up_1e12_per_cm2": {"r²SCAN+rVV10": [-1.21]}, "shear_mode_of_rigid_layers_per_cm": {"r²SCAN+rVV10": 13.0, "optB86b-vdW": 12.9, "LDA": 13.2}, "breathing_mode_of_rigid_layers_per_cm": {"r²SCAN+rVV10": 29.9, "rev-vdW-DF2": 30.7, "optB86b-vdW": 30.5, "LDA": 33.2}, "gap_eV": {"r²SCAN+rVV10": 0.931, "rev-vdW-DF2": 0.5, "rev-vdW-DF2 with spin–orbit coupling": 0.417, "optB86b-vdW": 0.507, "LDA": 0.398, "HSE06": 1.302}, "valence_and_conduction_edges_against_the_vacuum_above_eV": {"r²SCAN+rVV10": [-6.103, -5.172], "rev-vdW-DF2": [-5.863, -5.363], "rev-vdW-DF2 with spin–orbit coupling": [-5.776, -5.358], "optB86b-vdW": [-5.829, -5.322], "LDA": [-5.796, -5.398], "HSE06": [-6.304, -5.001]}, "their_places": {"r²SCAN+rVV10": ["0.24 of the way from Γ to M, with 99% and 1% on the layers from the bottom", "M, with 43% and 57% on the layers from the bottom"], "rev-vdW-DF2 with spin–orbit coupling": ["Γ, with 94% and 6% on the layers from the bottom", "M, with 45% and 55% on the layers from the bottom"], "HSE06": ["0.22 of the way from Γ to M, with 99% and 1% on the layers from the bottom", "M, with 48% and 52% on the layers from the bottom"]}}, "bridge": {"sites": "midway between the hollows", "energy_over_the_first_hollow_meV_per_cell": {"r²SCAN+rVV10": 21.78, "LDA": 30.78, "HSE06-D3(BJ)": 36.18}, "spacing_A": {"r²SCAN+rVV10": 3.25, "LDA": 2.967}, "potential's_step_mV": {"r²SCAN+rVV10": 68.1, "LDA": 59.0, "HSE06-D3(BJ)": 75.2}, "upward_force_left_on_the_upper_layer_eV_per_A_per_cell": {"HSE06-D3(BJ)": -0.111}}, "eclipsed": {"sites": "AbC CaB", "energy_over_the_first_hollow_meV_per_cell": {"r²SCAN+rVV10": 81.0, "LDA": 90.88, "HSE06-D3(BJ)": 134.57}, "spacing_A": {"r²SCAN+rVV10": 3.761, "rev-vdW-DF2": 3.639, "optB86b-vdW": 3.64, "LDA": 3.53}, "potential's_step_mV": {"r²SCAN+rVV10": -20.2, "rev-vdW-DF2": -60.3, "optB86b-vdW": -67.9, "LDA": -92.7, "HSE06-D3(BJ)": 0.4}, "upward_force_left_on_the_upper_layer_eV_per_A_per_cell": {"HSE06-D3(BJ)": -0.093}}}, "sliding_between_the_hollows": {"change_in_the_step_from_the_first_to_the_second_mV": {"r²SCAN+rVV10": 55.5, "rev-vdW-DF2": 54.6, "optB86b-vdW": 56.1, "LDA": 72.5, "HSE06-D3(BJ)": 49.7}, "half_the_change_in_polarisation_pC_per_m": {"r²SCAN+rVV10": 0.246, "rev-vdW-DF2": 0.242, "optB86b-vdW": 0.248, "LDA": 0.321, "HSE06-D3(BJ)": 0.22}, "methods_agree_on_that_change's_sign": "yes", "methods_agree_on_the_lower_hollow": "yes", "barrier_from_the_lower_hollow_meV_per_cell": {"r²SCAN+rVV10": 22.59, "LDA": 33.99}, "barrier_from_the_lower_hollow_meV_per_A2": {"r²SCAN+rVV10": 1.833, "LDA": 2.848}, "barrier_from_the_higher_hollow_meV_per_cell": {"r²SCAN+rVV10": 8.28, "LDA": 5.62}, "largest_shear_stress_out_of_the_lower_hollow_MPa": {"r²SCAN+rVV10": 369.0, "LDA": 527.0}}, "r²SCAN+rVV10_along_the_long_diagonal": {"shift_from_the_eclipsed_stacking_A": [0.0, 1.089, 2.178, 2.723, 3.268, 3.812, 4.357, 5.446], "energy_meV_per_cell": [81.0, 51.55, 0.0, 10.78, 21.78, 20.12, 14.31, 54.02], "spacing_A": [3.761, 3.488, 3.107, 3.178, 3.25, 3.238, 3.197, 3.511], "potential's_step_mV": [-20.2, 7.6, 72.4, 62.2, 68.1, 100.5, 127.9, 19.9]}, "r²SCAN+rVV10_structure_in_the_first_hollow": {"cell_A": [[3.2676, -1.8866, 0.0], [3.2676, 1.8866, 0.0], [0.0, 0.0, 24.0]], "fractional_positions": {"Se": "0.0000 0.0000 0.3069; 0.6667 0.6667 0.4398; 0.0000 0.0000 0.5692", "Sn": "0.3333 0.3333 0.3733", "Zr": "0.3333 0.3333 0.6361", "S": "0.6667 0.6667 0.6931"}}, "run_times": ["r²SCAN+rVV10 relaxation in VASP, 15 runs (3 to 6 atoms): 50 to 488 s each on 8 vCPUs (AMD EPYC, Intel Xeon).", "r²SCAN+rVV10 relaxation in VASP, 6 runs (6 atoms): 309 to 568 s each on 16 vCPUs (AMD EPYC, Intel Xeon).", "r²SCAN+rVV10 single point and bands in VASP, 2 runs (6 atoms): 134 to 165 s each on 16 vCPUs (AMD EPYC).", "r²SCAN+rVV10 single points in VASP, 2 runs (6 atoms): 551 to 577 s each on 8 vCPUs (AMD EPYC).", "rev-vdW-DF2 relaxation in VASP, 18 runs (3 to 6 atoms): 34 to 644 s each on 8 vCPUs (AMD EPYC, Intel Xeon).", "rev-vdW-DF2 single point and bands in VASP, 2 runs (6 atoms): 134 to 203 s each on 8 vCPUs (AMD EPYC).", "rev-vdW-DF2 single point and bands with spin–orbit coupling in VASP, 2 runs (6 atoms): 398 to 521 s each on 16 vCPUs (AMD EPYC).", "rev-vdW-DF2 single points in VASP, 2 runs (6 atoms): 266 to 325 s each on 8 vCPUs (AMD EPYC, Intel Xeon).", "optB86b-vdW relaxation in VASP, 18 runs (3 to 6 atoms): 38 to 552 s each on 8 vCPUs (AMD EPYC, Intel Xeon).", "optB86b-vdW single point and bands in VASP, 2 runs (6 atoms): 125 to 174 s each on 8 vCPUs (AMD EPYC).", "optB86b-vdW single points in VASP, 2 runs (6 atoms): 208 to 311 s each on 8 vCPUs (Intel Xeon).", "LDA relaxation in VASP, 18 runs (3 to 6 atoms): 20 to 923 s each on 8 vCPUs (AMD EPYC, Intel Xeon).", "LDA single point and bands in VASP, 2 runs (6 atoms): 102 to 129 s each on 8 vCPUs (AMD EPYC).", "LDA single points in VASP, 2 runs (6 atoms): 221 to 265 s each on 8 vCPUs (AMD EPYC).", "HSE06-D3(BJ) single point in VASP, 4 runs (6 atoms): 1,023 to 2,082 s each on 32 vCPUs (AMD EPYC, Intel Xeon).", "r²SCAN+rVV10 single points with spin in VASP, 2 runs (6 atoms): 302 to 435 s each on 8 vCPUs (AMD EPYC).", "r²SCAN+rVV10 single points of the layers, together and alone, in VASP, 2 runs (6 atoms): 306 to 319 s each on 8 vCPUs (AMD EPYC)."]}